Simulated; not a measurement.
{"formula": "PtAl4Ge", "space_group": "P4/mmm", "property": "electric field gradients and quadrupole couplings", "method": {"name": "r²SCAN", "program": "dft", "known_error": "These runs use's own PAW data, which differ from the ground state's."}, "notes": ["The gradients are for atoms at rest. Vzz is the tensor's principal value of largest size. A coupling is the size of eQVzz/h, for the isotope's tabulated quadrupole moment Q (Stone, IAEA, INDC(NDS)-0833, 2021).", "Spin–orbit coupling is left out, which can move the gradients at and beside Pt. In our tests it moved some heavy elements' by next to nothing, and Bi's in Bi₂Se₃ by over half.", "We haven't compared a gradient at Pt with measurement, so the known error doesn't cover it."], "caution": "Some of these results are doubtful; see the notes after them.", "values": {"sites": {"Pt": {"Vzz_1e21_V_per_m2": 7.9, "asymmetry": 0.0, "Vzz_axis": "along c"}, "Al": {"Vzz_1e21_V_per_m2": -3.4, "asymmetry": 0.75, "isotope": "27Al", "quadrupole_coupling_size_MHz": 12.0, "highest_NQR_line_MHz": 3.32}, "Ge": {"Vzz_1e21_V_per_m2": -4.44, "asymmetry": 0.0, "isotope": "73Ge", "quadrupole_coupling_size_MHz": 21.0, "highest_NQR_line_MHz": 3.51}}}, "structure": {"cell": {"a": 4.255, "c": 5.904}, "sites": [["Pt", "1a", 0, 0, 0], ["Al", "4i", 0, 0.5, 0.2324], ["Ge", "1d", 0.5, 0.5, 0.5]], "relaxed_in": "r²SCAN", "starting_structure": "a guess, made by putting other elements into another crystal's structure, and relaxing or resizing it with learned potentials"}, "ground_state": {"method": "r²SCAN", "program": "dft", "energy_above_hull_meV_per_atom": 0, "magnetic_order": "none"}, "notes_on_the_results": {"notes": ["By Löwdin's projections in the DFT code, Pt's d orbitals hold 8.97 electrons, and dxy + dx²−y² − (dxz + dyz)/2 − dz² is −0.03, with z along the axis of Vzz. These counts move charge from anions to cations, so they compare only between sites with like neighbours, and to about 0.03 electron. A positive imbalance makes Vzz more positive, but uneven p orbitals, which aren't counted, often outweigh it.", "The gradient at Pt is what is left of large parts that cancel.", "At Al and Ge, a coarser mesh of k-points may change the gradient by up to a quarter, or by 0.04 × 10²¹ V/m² where it is small."]}, "run_times": {"this_property": ["r²SCAN single point with electric field gradients (6 atoms, 3,600 k-points): 24 s on 4 vCPUs (Intel Xeon).", "r²SCAN single point with electric field gradients on a coarser k-mesh as a check (6 atoms, 1,694 k-points): 33 s on 4 vCPUs (Intel Xeon).", "r²SCAN single point (6 atoms, 768 k-points): 9 s on 4 vCPUs (AMD EPYC).", "Together these used 4.4 vCPU-minutes."]}}